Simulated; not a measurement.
{"stack": "orthorhombic Hf₀.₅Zr₀.₅O₂ between TiN(111) electrodes with 5.6 more O per nm²", "model": "The clean cell has 374 atoms and an area of 160 Å², with sides of 15.2 and 10.5 Å. It repeats the electrode and the oxide with no vacuum, so it's a shorted capacitor with two interfaces, whose outer planes of metal are 18.1 Å apart. The electrode is 7 atomic planes of rock-salt TiN(111), ending in Ti. It's strained by +1.6% and +1.3% in the plane, to fit the oxide, which has r²SCAN's lattice. The oxide has 9 O atoms beyond its formula for each interface. Its interior is polarised across the layers, from interface 2 towards interface 1, and its planes of Hf and Zr alternate. From interface 1 to 2, its planes of 12 cations have 20, 24, 25, 24, 24, 24 and 21 O atoms before, between and after them. The oxide's first layer at interface 1 is polarised the other way, which makes a head-to-head wall about 5 Å in, with an extra O atom. The learned potential PET-MAD annealed its faces from 2200 K, with springs that kept the electrode whole and the layers from mixing. r²SCAN took the lowest of 3 such stacks, tried 14 local disturbances on it (none of the last round lowered it by over 0.06 eV), and relaxed its atoms and period. It is one model, and a real interface has many structures. The Zr atoms at the head-to-head wall can trap electrons, which then count in the charge state of a defect beside them.", "method": "Plane-wave PAW DFT, with waves that fade out about a cutoff of 510 eV and end at 561, a shifted 2×2×1 k-mesh and 0.2 eV of Gaussian smearing, extrapolated to none. The meta-GGA r²SCAN relaxed all the atoms. The screened hybrid HSE06, the meta-GGA LAK and the GGA PBEsol are single points on its structures. Each functional's last run had a search for lower electronic states, and a free spin unless a note says otherwise. A hybrid gives the oxide the widest gap of these, and is the least suited to the metal. The edges of orthorhombic Hf₀.₅Zr₀.₅O₂ are its own crystal's, unstrained, over the whole zone and with r²SCAN's shift from spin–orbit coupling. The edges are lined up by the potential at the oxide's inner atoms, and followed along its slope to 2 Å from the metal's outer plane.", "known_errors": "Against 10 measured barriers for electrons, in stacks with stoichiometric interfaces, HSE06 was 1.34 eV off on average (42% of their size), mostly too low. That failed our check, as it did no better between like cases than predicting no change. Against 8 measured barriers for electrons, in stacks with oxidised interfaces, HSE06 was 0.80 eV off on average (25% of their size), mostly too low. That failed our check, as it did no better between like cases than predicting no change. A defect's shift of the barrier had the measured sign in 9 of 9 cases in HSE06, as a median over sites, though 7 of those medians were under 0.1 eV. No formation energy or size of a shift was checked.", "notes": ["In LAK, r²SCAN and PBEsol the oxide's inner atoms hold a little charge at the Fermi level, in the tails of the electrode's states or in states of their own.", "With a free spin HSE06 makes a false magnet of this electrode (0.19 μB on its average atom), so its values here have no spin.", "The clean oxide has filled states of its own in its gap, 1.1 eV under the Fermi level in r²SCAN."], "barriers_from_the_fermi_level_eV": {"interface 1": {"electrons": {"HSE06": 0.32, "LAK": 0.12, "r²SCAN": 0.15, "PBEsol": 0.09}, "holes": {"HSE06": 5.24, "LAK": 4.46, "r²SCAN": 4.3, "PBEsol": 3.78}}, "interface 2": {"electrons": {"HSE06": 0.96, "LAK": 0.74, "r²SCAN": 0.75, "PBEsol": 0.64}, "holes": {"HSE06": 4.61, "LAK": 3.83, "r²SCAN": 3.71, "PBEsol": 3.24}}}, "rise_of_an_electron's_energy_towards_interface_2_eV_per_nm": {"HSE06": {"orthorhombic Hf₀.₅Zr₀.₅O₂": 0.45}, "LAK": {"orthorhombic Hf₀.₅Zr₀.₅O₂": 0.44}, "r²SCAN": {"orthorhombic Hf₀.₅Zr₀.₅O₂": 0.42}, "PBEsol": {"orthorhombic Hf₀.₅Zr₀.₅O₂": 0.38}}, "bader_electrons_gained_by_the_electrode_per_nm2_of_interface": {"HSE06": -10.01, "LAK": -9.97, "r²SCAN": -9.83, "PBEsol": -9.42}, "states_at_the_fermi_level_per_eV_and_oxide_atom_by_distance_from_interface_1": {"HSE06": {"2 Å": 0.065, "4 Å": 0.012, "7 Å": 0.002, "9 Å": 0.0, "12 Å": 0.0, "14 Å": 0.007, "16 Å": 0.07}, "LAK": {"2 Å": 0.112, "4 Å": 0.12, "7 Å": 0.031, "9 Å": 0.008, "12 Å": 0.003, "14 Å": 0.011, "16 Å": 0.096}, "r²SCAN": {"2 Å": 0.117, "4 Å": 0.101, "7 Å": 0.027, "9 Å": 0.007, "12 Å": 0.003, "14 Å": 0.011, "16 Å": 0.098}, "PBEsol": {"2 Å": 0.141, "4 Å": 0.141, "7 Å": 0.044, "9 Å": 0.014, "12 Å": 0.006, "14 Å": 0.015, "16 Å": 0.115}}, "bonds_from_the_electrode_to_the_oxide_in_r²SCAN": {"interface 1": {"Ti–O": {"per_nm2": 37.6, "mean_angstrom": 2.23}}, "interface 2": {"Ti–O": {"per_nm2": 37.0, "mean_angstrom": 2.18}}}, "structure_in_r²SCAN": {"lattice_angstrom": [[15.153, 0.0, 0.0], [0.0, 10.531, 0.0], [-0.479, 1.389, 25.173]], "atoms_angstrom": ["Ti 0.12 5.22 -0.07", "Ti 1.70 7.78 0.04", "Ti 0.18 -0.04 -0.03", "Ti 1.73 2.50 0.03", "Ti 3.21 5.12 0.07", "Ti 4.66 7.84 0.01", "Ti 3.18 -0.16 0.05", "Ti 4.68 2.57 0.02", "Ti 6.16 5.19 0.00", "Ti 7.74 7.80 0.01", "Ti 6.19 -0.08 -0.01", "Ti 7.70 2.52 0.02", "Ti 9.19 5.09 0.03", "Ti 10.74 7.81 0.02", "Ti 9.20 -0.19 0.04", "Ti 10.65 2.51 -0.01", "Ti 12.30 5.24 0.02", "Ti 13.78 7.82 -0.07", "Ti 12.25 -0.05 -0.02", "Ti 13.86 2.60 -0.09", "N 0.14 8.70 1.07", "N 0.19 3.44 1.08", "N 1.66 6.03 1.12", "N 3.18 8.66 1.17", "N 1.67 0.77 1.13", "N 3.20 3.40 1.17", "N 4.70 6.07 1.14", "N 6.21 8.69 1.11", "N 4.69 0.79 1.12", "N 6.20 3.43 1.12", "N 7.71 6.04 1.12", "N 9.23 8.64 1.16", "N 7.70 0.78 1.13", "N 9.19 3.37 1.16", "N 10.75 6.02 1.07", "N 12.28 8.72 1.08", "N 10.72 0.77 1.10", "N 12.26 3.45 1.00", "N 13.79 6.09 1.12", "N 13.78 0.84 1.05", "Ti 0.12 6.94 2.30", "Ti 1.67 9.57 2.30", "Ti 0.13 1.66 2.28", "Ti 1.67 4.29 2.30", "Ti 3.20 6.94 2.32", "Ti 4.69 9.55 2.32", "Ti 3.17 1.66 2.31", "Ti 4.71 4.29 2.33", "Ti 6.20 6.94 2.31", "Ti 7.71 9.55 2.32", "Ti 6.20 1.67 2.31", "Ti 7.70 4.28 2.32", "Ti 9.23 6.92 2.30", "Ti 10.74 9.56 2.29", "Ti 9.23 1.65 2.30", "Ti 10.73 4.28 2.28", "Ti 12.28 6.95 2.30", "Ti 13.78 9.60 2.26", "Ti 12.28 1.69 2.25", "Ti 13.80 4.31 2.25", "N 0.14 5.19 3.53", "N 1.65 7.81 3.54", "N 0.14 -0.08 3.53", "N 1.65 2.55 3.54", "N 3.18 5.18 3.56", "N 4.70 7.80 3.57", "N 3.18 -0.09 3.56", "N 4.69 2.53 3.57", "N 6.20 5.16 3.57", "N 7.72 7.79 3.57", "N 6.20 -0.11 3.57", "N 7.72 2.52 3.57", "N 9.23 5.16 3.55", "N 10.76 7.81 3.54", "N 9.22 -0.11 3.56", "N 10.75 2.54 3.53", "N 12.27 5.19 3.51", "N 13.78 7.83 3.52", "N 12.27 -0.07 3.51", "N 13.78 2.56 3.51", "Ti 0.13 8.70 4.77", "Ti 0.13 3.43 4.77", "Ti 1.65 6.07 4.79", "Ti 3.17 8.69 4.80", "Ti 1.65 0.81 4.78", "Ti 3.17 3.42 4.80", "Ti 4.70 6.05 4.81", "Ti 6.22 8.65 4.84", "Ti 4.70 0.78 4.81", "Ti 6.22 3.38 4.84", "Ti 7.70 6.02 4.82", "Ti 9.24 8.68 4.80", "Ti 7.70 0.76 4.82", "Ti 9.24 3.42 4.80", "Ti 10.74 6.05 4.78", "Ti 12.28 8.71 4.76", "Ti 10.75 0.79 4.78", "Ti 12.28 3.44 4.75", "Ti 13.79 6.05 4.79", "Ti 13.78 0.80 4.77", "N 0.15 6.94 5.98", "N 1.65 9.59 5.95", "N 0.14 1.68 5.98", "N 1.65 4.32 5.95", "N 3.17 6.96 5.96", "N 4.68 9.54 5.99", "N 3.17 1.69 5.95", "N 4.68 4.28 6.00", "N 6.20 6.88 6.03", "N 7.73 9.51 6.04", "N 6.20 1.62 6.03", "N 7.72 4.24 6.04", "N 9.25 6.91 5.98", "N 10.75 9.59 5.93", "N 9.25 1.65 5.98", "N 10.75 4.33 5.94", "N 12.27 6.96 5.95", "N 13.77 9.59 5.96", "N 12.27 1.70 5.94", "N 13.77 4.32 5.97", "Ti 0.15 5.18 7.06", "Ti 1.69 7.84 7.05", "Ti 0.15 -0.08 7.06", "Ti 1.69 2.58 7.05", "Ti 3.14 5.22 7.05", "Ti 4.66 7.81 7.10", "Ti 3.15 -0.04 7.05", "Ti 4.66 2.54 7.10", "Ti 6.19 5.11 7.10", "Ti 7.74 7.71 7.11", "Ti 6.19 -0.16 7.11", "Ti 7.73 2.44 7.11", "Ti 9.26 5.18 7.09", "Ti 10.78 7.87 7.04", "Ti 9.26 -0.09 7.09", "Ti 10.78 2.60 7.03", "Ti 12.21 5.20 7.03", "Ti 13.79 7.85 7.05", "Ti 12.22 -0.06 7.03", "Ti 13.78 2.58 7.05", "O 13.97 11.34 8.53", "O 15.12 13.97 8.53", "O 13.98 16.60 8.54", "O 15.12 19.24 8.54", "O 16.78 11.38 8.34", "O 19.71 11.16 8.54", "O 19.71 16.43 8.53", "O 21.52 19.05 8.54", "O 24.52 8.53 8.52", "O 24.52 13.80 8.52", "O 24.40 16.27 10.72", "O 25.90 16.68 8.28", "Hf 13.46 9.67 9.77", "Hf 13.46 14.95 9.78", "Hf 15.62 12.31 9.78", "Hf 15.62 17.57 9.79", "Hf 18.46 9.85 10.02", "Hf 18.45 15.11 10.02", "Hf 21.03 12.09 9.89", "Hf 21.01 17.35 9.89", "Hf 23.17 9.46 9.85", "Hf 23.19 14.72 9.87", "Hf 25.77 12.48 10.00", "Hf 25.74 17.73 10.02", "O 12.02 13.79 10.86", "O 12.02 19.05 10.82", "O 12.09 11.08 10.62", "O 16.99 13.71 10.65", "O 12.08 16.32 10.61", "O 16.99 18.97 10.65", "O 17.06 11.16 10.87", "O 22.37 13.12 10.94", "O 17.05 16.43 10.88", "O 22.37 18.36 10.94", "O 21.86 10.49 10.95", "O 21.81 15.72 10.90", "O 14.51 13.72 11.13", "O 14.57 11.07 11.14", "O 14.50 18.97 11.15", "O 14.56 16.35 11.16", "O 19.75 13.66 10.78", "O 19.60 11.20 11.26", "O 19.77 18.94 10.79", "O 19.58 16.47 11.26", "O 24.64 13.83 11.25", "O 24.46 11.06 10.75", "O 24.59 19.16 11.19", "O 25.82 17.34 12.27", "Zr 16.06 9.82 12.17", "Zr 13.05 12.44 12.14", "Zr 16.05 15.08 12.18", "Zr 13.04 17.73 12.16", "Zr 20.61 9.62 12.44", "Zr 18.23 12.64 12.09", "Zr 20.62 14.86 12.42", "Zr 18.23 17.91 12.10", "Zr 26.01 10.01 12.06", "Zr 23.59 12.21 12.41", "Zr 26.01 15.22 12.09", "Zr 23.61 17.54 12.41", "O 11.83 13.73 13.40", "O 11.90 19.06 13.42", "O 16.80 13.59 13.44", "O 12.30 10.98 13.41", "O 16.80 18.86 13.45", "O 12.40 16.16 13.37", "O 22.02 13.65 13.46", "O 17.26 11.11 13.45", "O 22.05 18.92 13.44", "O 17.28 16.38 13.44", "O 22.18 11.02 13.46", "O 22.23 16.30 13.42", "O 14.91 10.35 13.89", "O 14.20 12.97 13.88", "O 14.96 15.59 13.94", "O 14.20 18.23 13.88", "O 19.84 10.51 14.11", "O 19.47 13.19 13.70", "O 19.86 15.77 14.09", "O 19.48 18.46 13.70", "O 24.76 10.53 13.66", "O 24.37 13.10 14.07", "O 24.81 15.73 13.76", "O 24.36 18.39 14.12", "Hf 13.25 9.49 14.69", "Hf 13.25 14.71 14.67", "Hf 15.87 12.09 14.71", "Hf 15.87 17.36 14.71", "Hf 18.17 9.50 14.67", "Hf 18.18 14.77 14.66", "Hf 20.97 12.16 14.74", "Hf 21.00 17.42 14.72", "Hf 23.25 9.53 14.73", "Hf 23.25 14.77 14.72", "Hf 26.06 12.13 14.61", "Hf 26.09 17.40 14.56", "O 11.86 13.49 15.90", "O 11.85 18.76 15.90", "O 12.19 10.86 15.92", "O 16.90 13.48 15.96", "O 12.19 16.13 15.85", "O 16.91 18.74 15.97", "O 17.23 10.85 15.99", "O 21.94 13.53 16.01", "O 17.25 16.11 15.97", "O 21.95 18.80 15.99", "O 22.28 10.90 15.99", "O 22.29 16.16 15.97", "O 14.23 14.21 16.45", "O 14.85 11.56 16.45", "O 14.25 19.48 16.44", "O 14.87 16.84 16.45", "O 19.27 14.23 16.40", "O 19.93 11.65 16.52", "O 19.27 19.50 16.41", "O 19.94 16.92 16.49", "O 24.30 14.26 16.47", "O 24.97 11.60 16.36", "O 24.29 19.56 16.48", "O 24.99 16.88 16.33", "Zr 15.87 9.83 17.30", "Zr 13.19 12.46 17.22", "Zr 15.88 15.10 17.26", "Zr 13.21 17.74 17.18", "Zr 20.90 9.85 17.27", "Zr 18.26 12.49 17.29", "Zr 20.90 15.12 17.27", "Zr 18.28 17.75 17.28", "Zr 25.97 9.85 17.22", "Zr 23.35 12.48 17.25", "Zr 25.98 15.12 17.15", "Zr 23.38 17.74 17.24", "O 11.83 13.75 18.46", "O 11.85 19.02 18.46", "O 16.91 13.80 18.58", "O 12.18 11.13 18.52", "O 16.93 19.06 18.59", "O 12.19 16.39 18.41", "O 21.96 13.81 18.58", "O 17.22 11.17 18.58", "O 21.95 19.07 18.59", "O 17.23 16.42 18.57", "O 22.29 11.16 18.54", "O 22.29 16.44 18.53", "O 14.84 10.45 19.03", "O 14.25 13.06 18.93", "O 14.83 15.72 18.97", "O 14.25 18.37 18.93", "O 19.87 10.47 19.00", "O 19.30 13.12 19.02", "O 19.86 15.74 18.99", "O 19.31 18.38 19.01", "O 24.94 10.45 18.96", "O 24.35 13.08 18.98", "O 24.93 15.73 18.86", "O 24.36 18.36 18.96", "Hf 13.16 9.52 19.76", "Hf 13.16 14.80 19.70", "Hf 15.85 12.20 19.82", "Hf 15.84 17.46 19.77", "Hf 18.28 9.55 19.84", "Hf 18.24 14.83 19.84", "Hf 20.97 12.20 19.78", "Hf 20.97 17.46 19.78", "Hf 23.33 9.54 19.80", "Hf 23.36 14.84 19.79", "Hf 26.00 12.19 19.77", "Hf 26.04 17.43 19.72", "O 11.84 13.50 21.03", "O 11.81 18.78 21.02", "O 12.19 10.92 21.13", "O 16.85 13.51 21.17", "O 12.16 16.13 20.93", "O 16.83 18.78 21.18", "O 17.27 10.87 21.17", "O 21.91 13.51 21.19", "O 17.22 16.15 21.16", "O 21.95 18.74 21.21", "O 22.26 10.85 21.08", "O 22.25 16.10 21.08", "O 14.21 14.16 21.34", "O 14.84 11.54 21.52", "O 14.16 19.49 21.42", "O 14.80 16.87 21.41", "O 19.27 14.17 21.54", "O 19.90 11.56 21.42", "O 19.28 19.40 21.55", "O 19.87 16.81 21.41", "O 24.38 14.14 21.44", "O 24.88 11.51 21.39", "O 24.37 19.41 21.47", "O 24.85 16.77 21.27", "Zr 15.75 9.79 22.27", "Zr 13.27 12.59 22.34", "Zr 15.61 15.22 22.36", "Zr 13.26 17.78 22.52", "Zr 20.84 9.92 22.40", "Zr 18.30 12.45 22.27", "Zr 20.84 15.21 22.39", "Zr 18.28 17.64 22.31", "Zr 25.97 9.81 22.23", "Zr 23.35 12.45 22.24", "Zr 25.99 15.20 22.29", "Zr 23.37 17.61 22.29", "O 11.83 13.71 23.73", "O 11.85 19.30 23.72", "O 14.85 13.54 23.82", "O 10.22 10.89 23.96", "O 17.86 18.80 23.97", "O 11.70 16.78 23.31", "O 20.87 13.72 23.90", "O 16.37 10.90 23.93", "O 20.87 19.00 23.93", "O 16.60 16.22 23.91", "O 22.32 11.00 23.78", "O 22.16 16.35 23.75", "O 6.36 3.24 8.53", "O 12.31 8.77 8.31", "O 3.17 3.49 8.29", "O 7.55 11.16 8.53", "O 3.17 8.76 8.29", "O 12.30 3.49 8.33", "O 1.63 6.11 8.34", "O 7.55 5.89 8.52", "O 10.75 0.86 8.27", "O 4.21 5.70 23.86", "O 14.05 5.47 23.61", "O 8.65 2.84 23.99", "O 4.22 10.95 23.86", "O 8.72 8.18 23.98", "O 13.31 11.15 23.88", "O 9.54 5.30 23.78", "O 2.73 2.96 23.98", "O 14.89 8.39 23.81"]}, "run_times": ["relaxation with r²SCAN (374 atoms): 123 s on 32 vCPUs (AMD EPYC).", "single point with r²SCAN (374 atoms): 991 s on 32 vCPUs (AMD EPYC).", "single point with HSE06, 2 runs (374 atoms): 148 to 2,319 s each on one H200.", "single point with LAK (374 atoms): 1,137 s on 32 vCPUs (AMD EPYC).", "single point with PBEsol (374 atoms): 508 s on 32 vCPUs (AMD EPYC)."]}